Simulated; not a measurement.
{"formula": "Au2ZnIn", "space_group": "P4mm", "property": "Bader charges", "method": {"name": "r²SCAN, with Bader's analysis of the density", "program": "our DFT code", "known_error": "In our tests on over 100 crystals, our DFT code's and VASP's mean charges of an element differed by 0.01 e in the median, and by about 0.3 e at most, in perchlorates, where our DFT code's match a calculation with all the electrons."}, "notes": ["Sites are numbered by element in the order of the structure's list, and are given only where an element's atoms differ by 0.05 e or more.", "A Bader charge is not an oxidation state: in a salt it's usually smaller, and in an alloy it also counts how the atoms share the space.", "Our own script averages the atoms' charges, and gives any maximum of the density on a bond between two like atoms of a non-metal or metalloid to those atoms.", "Electrons between the atoms, as in an electride, count as an atom's unless the density has a maximum there.", "The values leave out spin–orbit coupling."], "structure": {"cell": {"a": 3.656, "c": 5.526}, "sites": [["Au", "1a", 0, 0, 0], ["Au", "1b", 0.5, 0.5, 0.3057], ["Zn", "1a", 0, 0, 0.4826], ["In", "1b", 0.5, 0.5, 0.7936]], "relaxed_in": "r²SCAN", "starting_structure": "a calculated one from the Alexandria database"}, "values": {"mean_charges_e": {"Au": -0.62, "Zn": 0.49, "In": 0.74}, "charges_of_unlike_sites_e": {"Au1": -0.66, "Au2": -0.58}, "mean_basin_volumes_Å3": {"Au": 21.8, "Zn": 13.4, "In": 16.9}}, "ground_state": {"method": "r²SCAN", "program": "our DFT code", "energy_above_hull_meV_per_atom": 74, "magnetic_order": "none"}, "run_times": {"this_property": ["Our DFT code, r²SCAN single point with Bader charges (4 atoms, 2,704 k-points): 36 s on 4 vCPUs (Intel Xeon)."]}}